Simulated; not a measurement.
{"formula": "Sr3(PO4)2", "space_group": "Cmce", "property": "Bader charges", "method": {"name": "r²SCAN, with Bader's analysis of the density", "program": "our DFT code", "known_error": "In our tests on over 100 crystals, our DFT code's and VASP's mean charges of an element differed by 0.01 e in the median, and by about 0.3 e at most, in perchlorates, where our DFT code's match a calculation with all the electrons."}, "notes": ["A Bader charge is not an oxidation state: in a salt it's usually smaller, and in an alloy it also counts how the atoms share the space.", "Our own script averages the atoms' charges, and gives any maximum of the density on a bond between two like atoms of a non-metal or metalloid to those atoms.", "The remaining notes are on the crystal's structure and ground state.", "The gap in r²SCAN is typically 20 to 30% too narrow, by our tests."], "structure": {"cell": {"a": 16.487, "b": 11.308, "c": 8.294}, "sites": [["Sr", "8d", 0.1083, 0, 0], ["Sr", "16g", 0.1372, 0.168, 0.4524], ["P", "8e", 0.25, 0.4219, 0.25], ["P", "8f", 0, 0.2083, 0.7017], ["O", "8f", 0, 0.122, 0.5597], ["O", "8f", 0, 0.1396, 0.8644], ["O", "16g", 0.077, 0.2125, 0.1885], ["O", "16g", 0.1748, 0.0036, 0.7082], ["O", "16g", 0.2259, 0.1518, 0.8994]], "relaxed_in": "r²SCAN", "starting_structure": "a calculated one from the Open Quantum Materials Database"}, "values": {"mean_charges_e": {"Sr": 1.68, "P": 3.85, "O": -1.59}, "mean_basin_volumes_Å3": {"Sr": 17.3, "P": 2.8, "O": 16.9}}, "ground_state": {"method": "r²SCAN", "program": "our DFT code", "energy_above_hull_meV_per_atom": 55, "magnetic_order": "none"}, "notes_on_the_results": {"notes": ["The remaining notes are on the crystal's structure and ground state.", "The crystal lies 55 meV per atom above another structure of this formula, a measured one (COD 1529463) in space group R-3m."]}, "run_times": {"this_property": ["Our DFT code, r²SCAN single point with Bader charges (52 atoms, 75 k-points): 83 s on 16 vCPUs (Intel Xeon)."]}}